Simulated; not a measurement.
{"formula": "MnAlTe4", "space_group": "P2/m", "property": "electric field gradients and quadrupole couplings", "method": {"name": "r²SCAN+rVV10", "program": "dft", "known_error": "In our tests on 74 crystals, none a known magnet or with a U, 83 quadrupole couplings lay typically 10% from the measured ones, but small ones can be far off, and in four salts with nearly degenerate d orbitals Fe's Mössbauer splittings were mostly 1.6 to 3 times too large."}, "notes": ["The gradients are for atoms at rest. Vzz is the tensor's principal value of largest size. A coupling is the size of eQVzz/h, for the isotope's tabulated quadrupole moment Q (Stone, IAEA, INDC(NDS)-0833, 2021). A site's number counts its element's sites in the structure's order.", "Spin–orbit coupling is left out, which can move the gradients at and beside Te. In our tests it moved some heavy elements' by next to nothing, and Bi's in Bi₂Se₃ by over half.", "The remaining notes are on the crystal's structure and ground state.", "r²SCAN+rVV10 can give a metal moments that are too large, or that the real one lacks, and can choose the wrong order."], "caution": "Some of these results are doubtful; see the notes after them.", "structure": {"cell": {"a": 6.018, "b": 3.909, "c": 6.833, "beta": 90.7}, "sites": [["Mn", "1a", 0, 0, 0], ["Al", "1f", 0, 0.5, 0.5], ["Te", "2m", 0.2589, 0, 0.678], ["Te", "2n", 0.25, 0.5, 0.1633]], "relaxed_in": "r²SCAN+rVV10", "starting_structure": "a calculated one from the Alexandria database"}, "values": {"sites": {"Mn": {"Vzz_1e21_V_per_m2": -0.22, "asymmetry": 0.9, "isotope": "55Mn", "quadrupole_coupling_size_MHz": 1.73, "highest_NQR_line_MHz": 0.466}, "Al": {"Vzz_1e21_V_per_m2": 0.17, "asymmetry": 0.18, "isotope": "27Al", "quadrupole_coupling_size_MHz": 0.615, "highest_NQR_line_MHz": 0.183}, "Te1": {"Vzz_1e21_V_per_m2": 12.4, "asymmetry": 0.56}, "Te2": {"Vzz_1e21_V_per_m2": -17.6, "asymmetry": 0.38}}}, "ground_state": {"method": "r²SCAN+rVV10", "program": "dft", "energy_above_hull_meV_per_atom": 74, "magnetic_order": "antiferromagnetic", "kind_of_order_is_decided_in_this_method": false}, "notes_on_the_results": {"notes": ["At Al, a coarser mesh of k-points changes the gradient by 10%.", "By Löwdin's projections, Al's p orbital along the axis of Vzz holds 0.67 electrons, and the two across it 0.67 each on average. These counts move charge from anions to cations, so they compare only between sites with like neighbours, and to about 0.03 electron. In our tests an imbalance of under 0.2 electron followed the gradient poorly.", "At Mn, Te1 and Te2, a coarser mesh of k-points may change the gradient by up to a quarter, or by 0.04 × 10²¹ V/m² where it is small.", "The gradients are those of the magnetic state, whose order, uneven filling of the orbitals or slight distortion can give a site a gradient or an asymmetry that the structure's symmetry forbids. Where it makes a site's atoms differ, the largest is given. Vzz runs from +0.093 to +0.174 at Al, from +10.2 to +12.4 at Te1 and from −17.6 to −16.4 at Te2. An NQR line leaves out the hyperfine field of that order, which would split it.", "Where the asymmetry is near 1, Vzz's sign and axis say little.", "The remaining notes are on the crystal's structure and ground state.", "The magnetic order is undecided, since the lowest states are too close to rank with confidence.", "In its magnetic order, a distortion shifts atoms by up to 0.03 Å, which is averaged out in the structure that is given."]}, "run_times": {"this_property": ["r²SCAN+rVV10 single point with electric field gradients, 2 runs (24 atoms, spin-polarised): 3.4 min (140 k-points) and 5.5 min (288 k-points) on 16 vCPUs (AMD EPYC).", "r²SCAN+rVV10 single point (24 atoms, 140 k-points, spin-polarised): 3.7 min on 16 vCPUs (AMD EPYC).", "Together these used 3.4 vCPU-hours."]}}